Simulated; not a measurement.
{"layers_of": "MeCp", "formula": "C6H7", "series": "Only the coverage changes.", "abbreviations": {"MeCp": "methylcyclopentadienyl, C6H7"}, "face": "HfSi(210)", "about": "Part of a network of reactions for the thermal atomic layer deposition of HfSi on itself. The slab was cut from the crystal at rev-vdW-DF2's lattice (a = 6.878, b = 3.778, c = 5.234 Å), and is 6.0 Å thick, with its lowest 42% of atoms held and Si outermost. In rev-vdW-DF2 it had the lowest surface energy of 39 endings of 9 low-index faces that aren't polar, each in its smallest cell, at chemical potentials midway between those of the film's equilibria with its two neighbouring solids. In rev-vdW-DF2's tests of this slab with Cl, CO and an adatom, a finer k-mesh than the energies' moved an energy of adsorption by up to 0.004 eV (0.2%), a wider cell (where the site was the same) by 0.009 eV (0.5%), and more held layers by 0.07 eV (4.1%), where the percentages are of those energies' mean size.", "method": "Plane-wave PAW DFT in our DFT code. rev-vdW-DF2 made the structures and vibrations, from starts that learned potentials proposed, and r²SCAN+rVV10, optB88-vdW and RPBE are single points on those structures. optB88-vdW is close kin to rev-vdW-DF2, so their agreement shows little. RPBE has no dispersion, so it binds large fragments too weakly, to the slab and to each other. A star marks what is adsorbed. Energies are electronic, with no zero-point energy unless they say so. PET-MAD ran with D3 dispersion. The slab is Hf24Si24, with its lowest 20 atoms held, in a cell of 1.07 nm² by 25 Å, with a dipole correction. Its k-mesh is 2×2 shifted for structures and 3×3 for energies, which are extrapolated from a Gaussian smearing of 0.2 eV. Each energy had a search for lower electronic states. rev-vdW-DF2's also tested for a magnet, and the other methods have spin only where it found one. Each layer is the lowest that was found with every copy whole and touching the slab, and with no atom of the slab over about 1.8 Å from its site. It has to repeat with the cell, so an order that doesn't fit is missed. Copies may not come within bonding distance, of about 1.25 single bonds, except by metal, Si or B atoms, or as bare P. Nothing here tests a layer against breaking up, or against a compound of the film. The cell holds only a few copies, and some counts can't pack evenly in it. So where the binding jumps, and by how much, depends on the cell as well as on the ligand. ", "known_errors": ["Against 9 binding energies of H, O and small molecules on Ru, Rh and Ir, derived from measurements, the mean absolute error was 0.33 eV (29% of the mean size) in rev-vdW-DF2, 0.49 (43%) in r²SCAN+rVV10, 0.33 (29%) in optB88-vdW and 0.29 (25%) in RPBE. In rev-vdW-DF2, all of them were too strong. RPBE's error is mostly that of NH₃ and two alkanes, which it binds too weakly or not at all. In rev-vdW-DF2, 7 differences between them of over 0.2 eV (0.61 on average) were 25% off, and 100% had the right sign. So rev-vdW-DF2 missed our pass mark (0.2 eV and 25%, with differences under 50% off and 85% right in sign). Trends between faces are barely tested. No measured case had a halogen, a precursor or a large ligand, or was on Mo or a compound.", "Against the 7 densest layers seen in vacuum on Ru and Rh, the mean absolute error was 0.10 of a layer (17% of the mean size) in rev-vdW-DF2, 0.14 (23%) in r²SCAN+rVV10, 0.10 (17%) in optB88-vdW and 0.08 (14%) in RPBE. Ours end where one more molecule binds by under 30 kT, partly at assumed temperatures, and Cl's and Br's were 56% and 31% too dense in rev-vdW-DF2, though slow sticking may limit the measured ones. Against 2 measured falls of binding with coverage on Ru, the mean absolute error was 0.18 eV (41% of the mean size) in rev-vdW-DF2, 0.15 (34%) in r²SCAN+rVV10, 0.18 (40%) in optB88-vdW and 0.07 (16%) in RPBE. So rev-vdW-DF2 met our pass mark (20% in the layers, and 0.2 eV and 50% in the falls). No measured case was of a large ligand, or on Mo or a compound.", "For 42 random fragments and faces, a search twice as long from another seed differed by 0.010 eV a copy on average over 216 counts (4% of their mean change with coverage), and 0.24 at worst, where no atom of the slab had moved by over 0.8 Å. Where one had, it was 0.037 eV a copy on average over 69 counts (11% of their mean change with coverage), and 0.23 at worst.", "In 54 random cases with no spin in the narrower cells, VASP's r²SCAN+rVV10 gave the changes in a copy's mean energy with coverage within 0.011 eV of this program's on average (2.4% of their mean size), and 0.05 eV at worst."], "search": "At each count the learned potential PET-MAD began 64 to 96 relaxations, of ordered and random arrangements and of changes to the lowest. Another learned potential also ranked the lowest, with short anneals. DFT relaxed up to 5 of each count, and a lower one may exist.", "reaction": "6 CH4(g) → (MeCp)* + 8.5 H2(g)", "how_to_read": "A further copy's energy is the mean for those added since the row before. Structures have z from the clean slab's highest atom, and leave out H. Distances between copies leave out H.", "clean_face_in_rev-vdW-DF2": {"sides_Å": [[11.48, 0.0], [-4.77, 9.32]], "repeats_of_its_smallest_cell": 2, "work_function_eV": 4.4, "highest_atoms_Å": "Si 4.94 3.32 -0.71; Si 2.56 7.98 -0.71; Si -0.15 2.08 -0.71; Si -2.54 6.73 -0.71; Hf 2.24 3.33 -0.88; Hf -0.15 7.99 -0.88; Hf 7.37 4.53 -0.87; Hf 4.98 9.19 -0.87; Hf 4.35 5.90 -0.44; Hf 6.74 1.24 -0.44; Hf -0.80 4.75 -0.43; Hf 1.59 0.09 -0.43; Si 1.60 5.85 -0.01; Si 3.99 1.19 -0.01; Si 6.65 7.20 0.00; Si 9.04 2.55 0.00"}, "layers": [{"copies": 1, "per_nm²": 0.9, "each_further_copy_eV": {"rev-vdW-DF2": 4.84, "r²SCAN+rVV10": 5.65, "optB88-vdW": 4.77, "RPBE": 6.64, "range": "1.87 eV, 34% of their mean size (0.88 eV without RPBE)", "signs": "agree"}, "in_rev-vdW-DF2": {"copies_by_their_bonds": {"C to 1 Hf (×5)": 1}, "bonds_to_the_slab_Å": {"C–Hf": "2.49 to 2.56"}, "mean_bader_charge_e": -0.53, "work_function_eV": 4.03, "largest_move_of_a_slab_atom_Å": 0.6, "structure_Å": "C 4.58 8.30 2.83; C 4.49 6.84 2.51; C 3.30 6.07 2.41; C 3.65 4.69 2.25; C 5.07 4.61 2.25; C 5.58 5.92 2.41"}}, {"copies": 2, "per_nm²": 1.9, "each_further_copy_eV": {"rev-vdW-DF2": 4.93, "r²SCAN+rVV10": 5.73, "optB88-vdW": 4.8, "RPBE": 6.92, "range": "2.12 eV, 38% of their mean size (0.93 eV without RPBE)", "signs": "agree"}, "mean_of_all_copies_eV": {"rev-vdW-DF2": 4.88, "r²SCAN+rVV10": 5.69, "optB88-vdW": 4.78, "RPBE": 6.78}, "in_rev-vdW-DF2": {"copies_by_their_bonds": {"C to 1 Hf (×5)": 2}, "bonds_to_the_slab_Å": {"C–Hf": "2.48 to 2.58"}, "to_the_nearest_other_copy_Å": "3.50", "mean_bader_charge_e": -0.55, "work_function_eV": 3.86, "largest_move_of_a_slab_atom_Å": 0.68, "structure_Å": "C 2.37 7.15 3.01; C 3.48 6.24 2.60; C 3.41 4.83 2.41; C 4.73 4.32 2.26; C 5.63 5.41 2.35; C 4.86 6.60 2.54; C -1.15 8.18 2.83; C -2.36 8.99 2.50; C -3.70 8.52 2.39; C -4.57 9.64 2.22; C -3.77 10.81 2.23; C -2.42 10.41 2.40"}}, {"copies": 3, "per_nm²": 2.8, "each_further_copy_eV": {"rev-vdW-DF2": 5.69, "r²SCAN+rVV10": 6.47, "optB88-vdW": 5.55, "RPBE": 8.16, "range": "2.61 eV, 40% of their mean size (0.92 eV without RPBE)", "signs": "agree"}, "mean_of_all_copies_eV": {"rev-vdW-DF2": 5.15, "r²SCAN+rVV10": 5.95, "optB88-vdW": 5.04, "RPBE": 7.24}, "in_rev-vdW-DF2": {"copies_by_their_bonds": {"C to 1 Hf (×5)": 3}, "bonds_to_the_slab_Å": {"C–Hf": "2.44 to 2.71"}, "to_the_nearest_other_copy_Å": "3.23 to 3.29", "mean_bader_charge_e": -0.57, "work_function_eV": 3.69, "largest_move_of_a_slab_atom_Å": 0.73, "structure_Å": "C 1.14 3.21 2.80; C -0.03 4.09 2.52; C -1.35 3.59 2.35; C -2.25 4.68 2.23; C -1.48 5.87 2.32; C -0.13 5.51 2.49; C 6.75 7.09 3.04; C 5.58 6.28 2.59; C 4.24 6.70 2.69; C 3.39 5.59 2.47; C 4.20 4.47 2.18; C 5.56 4.91 2.22; C 4.18 -0.18 2.87; C 5.54 0.36 2.57; C 6.71 -0.38 2.28; C 7.83 0.50 2.31; C 7.33 1.80 2.59; C 5.93 1.71 2.74"}}, {"copies": 4, "per_nm²": 3.7, "each_further_copy_eV": {"rev-vdW-DF2": 6.7, "r²SCAN+rVV10": 7.55, "optB88-vdW": 6.51, "RPBE": 8.6, "range": "2.09 eV, 28% of their mean size (1.04 eV without RPBE)", "signs": "agree"}, "mean_of_all_copies_eV": {"rev-vdW-DF2": 5.54, "r²SCAN+rVV10": 6.35, "optB88-vdW": 5.41, "RPBE": 7.58}, "in_rev-vdW-DF2": {"copies_by_their_bonds": {"C to 1 Hf (×5)": 3, "C to 1 Hf; H to 1 Hf": 1}, "bonds_to_the_slab_Å": {"C–Hf": "2.36 to 2.80", "H–Hf": "2.29"}, "to_the_nearest_other_copy_Å": "3.07 to 3.34", "mean_bader_charge_e": -0.56, "work_function_eV": 3.9, "largest_move_of_a_slab_atom_Å": 0.74, "structure_Å": "C -1.48 8.55 5.04; C -2.50 8.86 3.99; C -2.35 9.72 2.91; C -3.53 9.64 2.08; C -4.45 8.77 2.79; C -3.81 8.28 3.91; C 0.72 3.43 3.20; C -0.32 4.33 2.60; C -1.63 3.90 2.28; C -2.43 5.04 1.97; C -1.59 6.19 2.09; C -0.30 5.74 2.45; C 7.47 2.74 3.91; C 7.09 1.65 2.94; C 7.93 0.58 2.51; C 7.11 -0.50 2.11; C 5.75 -0.10 2.22; C 5.75 1.25 2.68; C 4.14 7.31 4.09; C 4.34 6.28 3.03; C 3.36 5.34 2.63; C 3.99 4.19 2.09; C 5.39 4.47 2.07; C 5.60 5.76 2.60"}}], "denser_layers": "With 5 copies PET-MAD's relaxations left no such layer: two copies came within bonding distance (24 starts); a copy rose out of contact with the slab (8 starts). DFT didn't try that count. So the last row is where the search ended, and a real layer may saturate before or after it.", "whether_the_methods_agree_on_further_copies": {"margin_eV": 0.05, "on_each_member's_sign": {"agree": 4, "disagree": 0}, "on_each_pair's_order": {"agree": 5, "disagree": 0, "too_close_to_tell": 1}}, "run_times": ["a search for a fragment's layers with the learned potential PET-MAD (126 atoms): 2,086 s on 16 vCPUs (AMD EPYC).", "anneals by molecular dynamics, and relaxations with a learned potential, and not DFT, 4 runs (61 to 100 atoms): 27 to 59 s each on one shared H100.", "relaxations with a learned potential, and not DFT, 4 runs (61 to 100 atoms): 1 to 2 s each on one shared H100.", "rev-vdW-DF2 relaxation of a slab in our DFT code, 19 runs (48 to 100 atoms): 67 to 722 s each on 16 vCPUs (AMD EPYC, Intel Xeon).", "rev-vdW-DF2 single point on a slab in our DFT code, with a search for lower electronic states, 6 runs (48 to 100 atoms): 46 to 617 s each on 16 vCPUs (AMD EPYC, Intel Xeon).", "r²SCAN+rVV10 single point on a slab in our DFT code, with a search for lower electronic states, 5 runs (48 to 100 atoms): 94 to 292 s each on 16 vCPUs (AMD EPYC, Intel Xeon).", "optB88-vdW single point on a slab in our DFT code, with a search for lower electronic states, 5 runs (48 to 100 atoms): 48 to 161 s each on 16 vCPUs (AMD EPYC, Intel Xeon).", "RPBE single point on a slab in our DFT code, with a search for lower electronic states, 5 runs (48 to 100 atoms): 33 to 137 s each on 16 vCPUs (AMD EPYC, Intel Xeon)."]}